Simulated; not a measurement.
{"title": "GaCH₃(g) → GaCH₃*, on H-covered InN(0001)-2×2 with N adatoms", "sort": "adsorption of a growth species", "process": "epitaxy on InN from the vapour, or its doping, pretreatment or contamination", "equation": "GaCH₃(g) → GaCH₃*", "surface": "H-covered InN(0001)-2×2 with N adatoms: the face that ends in In, with one adatom over a hollow and one rest atom in each 2×2 unit. Each dangling bond bears H. In the equation, * marks a group on the surface.", "molecules": ["monomethylgallium"], "series": [{"series": "adsorption of a growth species, as the crystal changes (reaction: GaCH₃(g) → GaCH₃*; face: (0001)-2×2 with N adatoms; cover: H)", "what_changes": "the crystal", "here": "InN"}, {"series": "adsorption of a growth species, as the face changes (reaction: GaCH₃(g) → GaCH₃*; crystal: InN; cover: H)", "what_changes": "the face", "here": "(0001)-2×2 with N adatoms"}, {"series": "adsorption of a growth species, as the reaction changes (crystal: InN; face: (0001)-2×2 with N adatoms; cover: H)", "what_changes": "the reaction", "here": "GaCH₃(g) → GaCH₃*"}], "method": {"slab": "The slab has 8 atomic layers, and was built at the bulk's r²SCAN+rVV10 lattice constants. Its lowest two layers are held, as is the underside's ending of H on three dangling bonds in four and BF₃ on the fourth. The top's reconstruction and cover were chosen, and weren't tested against others. For this record DFT relaxed all but the 45 held atoms of the slab's 126 (In₄₈B₃N₅₁H₁₅F₉), in a periodic cell of 12.25 by 12.25 Å at 120° (1.30 nm²) that is 30 Å high.", "dft": "Plane-wave PAW DFT in our DFT code, with a cutoff of 570 eV (around which the plane waves fade out), a 2×2 mesh of k-points shifted from Γ by 0.5 and 0.5 of a step, Gaussian smearing of 0.02 eV and a dipole correction. Each gas is one molecule in a box, at the same cutoff. Structures were converged on r²SCAN+rVV10's own forces, to 0.03 eV/Å unless a doubt says otherwise, by our optimiser, in which a learned potential only chooses the next point. Each energy is then a single point with a search for lower electronic states, magnetic ones included. The values in HSE06-D3(BJ), rev-vdW-DF2 and RPBE are such single points on r²SCAN+rVV10's structures, and not those methods' own minima or saddles. RPBE has no dispersion term, so can put a state that dispersion binds, as it does a large adsorbed molecule, far too high.", "search": "Where a state's sites or forms were searched, that was done with the potential PET-MAD (PET-MAD-S 1.6, learned from r²SCAN without spin), with D3(BJ) added. DFT relaxed the lowest few, and its lowest is given, passing over any that were seen to have split or swapped atoms. A lower form may exist."}, "known_errors": ["This sort of step hasn't been checked against measurements. Where 17 of our saddles' energies from the gas were set against experiments, mostly for small molecules on silicon and metals, r²SCAN+rVV10 was off by 0.38 eV on average (70% of their mean size), and too low in 16. On the same structures the error was 0.30 eV (55%) in rev-vdW-DF2, 0.28 eV (51%) in RPBE.", "On our structures, mostly of non-metals, VASP's single points repeated 133 of r²SCAN+rVV10's barriers to 0.008 eV on average (1% of their mean size), and 159 reaction energies to 0.012 eV (1%). A finer k-mesh moved such values by under 0.01 eV on average (under 1%), and by 0.17 eV at most.", "Energies are electronic ones, extrapolated to no smearing, with no zero-point, thermal or entropy terms and no spin–orbit coupling. They hold for this slab and coverage, and the slab's size wasn't varied for this case."], "doubts": ["Some of these results are doubtful; see the notes after them."], "values": [{"quantity": "adsorption energy", "definition": "The energy with the molecule in the lowest place that was found, less that of the surface and the molecule apart, so it's negative where it binds. No path from the gas was calculated. Forms in which it takes a covering atom from the surface, which can lie lower, were passed over.", "eV": {"r²SCAN+rVV10": -2.64, "HSE06-D3(BJ)": -2.71, "rev-vdW-DF2": -2.2, "RPBE": -1.75}, "agreement": "The slab's 3 methods with dispersion agree on the sign, and span 0.51 eV, or 19% of r²SCAN+rVV10's value. RPBE, without dispersion, has the same sign as r²SCAN+rVV10."}], "states": {"about": "All of these are r²SCAN+rVV10's, unless a key names another method. An atom's number is its place in the cell, and a bonded neighbour is any atom within about 1.3 times the sum of the covalent radii, which at a saddle can be a mere contact. A slab's gap and edges are those of the whole thin slab at its k-points, surface states and underside included, so they aren't the material's own. Those points omit Γ, so they can overstate even the slab's gap, and serve only to compare states. Where a molecule has no bound empty level, its LUMO is a state of its box. The dipole is the whole cell's, and is positive where its positive end is on top.", "each": [{"state": "the surface", "formula": "In₄₈B₃N₅₁H₁₅F₉", "forms_relaxed_by_dft": 1, "gap_eV": {"r²SCAN+rVV10": 1.17, "HSE06-D3(BJ)": 1.77}, "band_edges_from_the_vacuum_eV": {"r²SCAN+rVV10": {"highest_filled": -5.23, "lowest_empty": -4.07}, "HSE06-D3(BJ)": {"highest_filled": -5.6, "lowest_empty": -3.83}}, "dipole_e_Å": 1.78}, {"state": "GaCH₃ in the gas", "formula": "GaCH₃", "bonded_neighbours_Å": {"Ga1": "C2 2.02", "C2": "H5 1.10, H3 1.10, H4 1.10, Ga1 2.02"}, "bader_charges_e": {"Ga1": 0.51, "C2": -0.47}, "homo_lumo_gap_eV": {"r²SCAN+rVV10": 3.1, "HSE06-D3(BJ)": 3.63}}, {"state": "GaCH₃ on the surface", "formula": "GaIn₄₈B₃CH₁₈N₅₁F₉", "forms_relaxed_by_dft": 5, "bonded_neighbours_Å": {"Ga127": "N119 1.91, C128 1.96, In7 2.60", "C128": "H129 1.09, H131 1.09, H130 1.09, Ga127 1.96"}, "bader_charges_e": {"Ga127": 0.88, "C128": -0.4}, "gap_eV": {"r²SCAN+rVV10": 1.14, "HSE06-D3(BJ)": 1.64}, "band_edges_from_the_vacuum_eV": {"r²SCAN+rVV10": {"highest_filled": -5.08, "lowest_empty": -3.94}, "HSE06-D3(BJ)": {"highest_filled": -5.38, "lowest_empty": -3.73}}, "dipole_e_Å": 1.83, "positions_Å": "In7 0.93 5.31 17.43; N119 3.81 5.31 18.91; Ga127 2.09 5.31 19.75; C128 2.08 5.30 21.71; H129 3.09 5.22 22.11; H130 1.63 6.23 22.08; H131 1.47 4.47 22.08"}]}, "notes_on_the_results": {"doubts": ["With the molecule on it, the slab's own In7–N119 parted, so the adsorption energy includes that opening."]}, "run_times": ["relaxations with the learned potential PET-MAD and D3(BJ) (131 atoms): 324 s on 8 vCPUs (AMD EPYC).", "r²SCAN+rVV10 relaxation in our DFT code, with the learned potential PET-MAD choosing the steps, 6 runs (126 to 131 atoms): 148 to 326 s each on 16 vCPUs (AMD EPYC, Intel Xeon).", "r²SCAN+rVV10 single point in our DFT code, with a search for lower electronic states, 6 runs (126 to 131 atoms): 170 to 444 s each on 16 vCPUs (AMD EPYC, Intel Xeon, Intel Xeon 6975P-C).", "rev-vdW-DF2 single point in our DFT code, with a search for lower electronic states, 2 runs (126 to 131 atoms): 431 to 759 s each on 16 vCPUs (Intel Xeon).", "RPBE single point in our DFT code, with a search for lower electronic states, 2 runs (126 to 131 atoms): 284 to 387 s each on 16 vCPUs (Intel Xeon).", "HSE06-D3(BJ) single point in our DFT code, with a search for lower electronic states, 2 runs (126 to 131 atoms): 37 to 40 s each on one H100.", "r²SCAN+rVV10 relaxation of a molecule in our DFT code, with the learned potential PET-MAD choosing the steps (5 atoms): 35 s on 8 vCPUs (AMD EPYC).", "r²SCAN+rVV10 single point of a molecule in our DFT code, with a search for lower electronic states (5 atoms): 47 s on 8 vCPUs (AMD EPYC).", "rev-vdW-DF2 single point of a molecule in our DFT code, with a search for lower electronic states (5 atoms): 20 s on 8 vCPUs (AMD EPYC).", "RPBE single point of a molecule in our DFT code, with a search for lower electronic states (5 atoms): 14 s on 8 vCPUs (AMD EPYC).", "HSE06-D3(BJ) single point of a molecule in our DFT code, with a search for lower electronic states (5 atoms): 26 s on 8 vCPUs (AMD EPYC).", "ωB97M-V single point of a molecule in our DFT code, with a search for lower electronic states (5 atoms): 63 s on 8 vCPUs (AMD EPYC)."]}